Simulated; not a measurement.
{"formula": "CaAg2Ga5", "space_group": "Immm", "property": "relaxed structure and formation energy", "method": {"name": "r²SCAN", "program": "dft", "known_error": "On alloys and other crystals with few anions or none in our tests, it missed measured formation enthalpies by 0.05 eV per atom and volumes by 1.5% on average. Its competing phases and elements may have used any of our builds. Put on one zero, their energies agreed within 0.13 meV per atom in nine of ten, but about one magnetic run in fifty ended in another state."}, "notes": ["The hull is built from a list of measured and predicted phases of these elements, in the same method. Most of those were relaxed by a learned potential and then loosely by DFT, which in a few left the potential's cell as it was.", "In our tests the cohesive energies of 22 transition metals missed by 0.4 eV per atom on average, and a compound carries its elements' errors in proportion.", "The states at the Fermi level are averaged over about 0.1 eV.", "A label such as Ga1 counts that element's sites, in the structure's order.", "The formation energy is relative to fcc Ca, fcc Ag and α-Ga.", "Our list of phases has no other structure of this formula, so none was compared."], "structure": {"cell": {"a": 4.001, "b": 7.268, "c": 10.661}, "sites": [["Ca", "2a", 0, 0, 0], ["Ag", "4j", 0.5, 0, 0.2408], ["Ga", "2d", 0.5, 0, 0.5], ["Ga", "8l", 0, 0.187, 0.3716]], "relaxed_in": "r²SCAN", "before_relaxation": {"source": "a guess, made by putting other elements into a known structure and scaling its cell", "space_group": "C2/m", "cell": {"a": 10.986, "b": 7.531, "c": 4.196, "beta": 111.12}, "sites": [["Ca", "2a", 0, 0, 0], ["Ag", "4i", 0.253, 0, 0.7471], ["Ga", "2b", 0, 0.5, 0], ["Ga", "8j", 0.1477, 0.3066, 0.6525]]}}, "values": {"formation_energy_eV_per_atom": -0.179, "energy_above_hull_meV_per_atom": 90, "cohesive_energy_eV_per_atom": 2.93, "band_gap_eV": 0.0, "states_at_fermi_level_per_eV_per_atom": 0.25, "unenhanced_sommerfeld_coefficient_mJ_per_K2_per_mol_of_atoms": 0.58, "density_g_per_cm3": 6.48, "volume_Å3_per_atom": 19.38, "magnetic_order": "none", "dimensions_of_bonding": 3, "is_polar": false, "nearest_neighbours_Å": {"Ag–Ga": 2.57, "Ca–Ag": 3.25}, "neighbours": {"Ca": "4 Ag at 3.25 Å and 10 Ga (8 at 3.32 and 2 at 3.63 Å)", "Ag": "7 Ga (2 at 2.57, 1 at 2.76 and 4 at 2.79 Å) and 2 Ca at 3.25 Å", "Ga1": "2 Ag at 2.76 Å, 8 Ga at 2.78 Å and 2 Ca at 3.63 Å", "Ga2": "3 Ag (1 at 2.57 and 2 at 2.79 Å), 4 Ga (1 at 2.72, 1 at 2.74 and 2 at 2.78 Å) and 2 Ca at 3.32 Å"}, "lowest_mixture_of_other_formulas": [{"formula": "CaGa4", "space_group": "I4/mmm", "share_of_atoms": 0.625, "formation_energy_eV_per_atom": -0.422, "structure_is_from": "the Materials Project"}, {"formula": "Ag3Ga", "space_group": "R3", "share_of_atoms": 0.333, "formation_energy_eV_per_atom": -0.014, "structure_is_by_analogy": true}, {"formula": "Ga", "share_of_atoms": 0.042}], "energy_above_that_mixture_meV_per_atom": 90}, "notes_on_the_results": {"notes": ["DFT reaches this structure both by itself and after a learned potential has taken the relaxation's first steps. No distortion of lower symmetry was looked for, except any that an order of spins or orbitals brings, so the crystal may be unstable against one.", "The crystal's relaxation began in space group C2/m with 8 atoms in the primitive cell, and ended within 0.03 Å of the higher symmetry of space group Immm.", "No moments survive from a start with parallel spins."]}, "run_times": {"relaxation_and_ground_state": ["The learned potential PET-MAD, first guess at the structure, which DFT may not use (8 atoms): 10 s on 4 vCPUs (Intel Xeon).", "r²SCAN single point, 3 runs (8 atoms): from 9 s (60 k-points, spin-polarised) to 15 s (243 k-points, light settings) on 4 vCPUs, summing to 33 s.", "r²SCAN single point (8 atoms, 243 k-points, spin-polarised, light settings): 8 s on 16 vCPUs (AMD EPYC).", "r²SCAN relaxation, 2 runs (8 atoms): 14 s (288 k-points, 8 steps) and 21 s (540 k-points, 7 steps) on 16 vCPUs (AMD EPYC).", "r²SCAN relaxation (8 atoms, 96 k-points, 6 steps): 23 s on 4 vCPUs (AMD EPYC).", "r²SCAN single point with band energies (8 atoms, 288 k-points, bands at 407 k-points): 18 s on 16 vCPUs (AMD EPYC).", "Together these used 21 vCPU-minutes."]}}